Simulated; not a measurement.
{"material": "GaN with Ca on 16.7% of the cation sites and Zr on 16.7% of the cation sites, as a (0001) film at 0% biaxial strain", "series": ["GaN with 8 X on cation sites and 8 Zr on cation sites, in a cell of 48 formula units, as a film at 0% strain: the element X changes", "GaN with 8 Ca on cation sites and 8 X on cation sites, in a cell of 48 formula units, as a film at 0% strain: the element X changes", "GaN with n Ca on cation sites and n Zr on cation sites, in a cell of 48 formula units, as a film at 0% strain: the number n changes", "GaN with 8 Ca on cation sites and 8 Zr on cation sites, in a cell of 48 formula units, as a film: the strain changes"], "method": "Plane-wave PAW DFT in our DFT code, with static nuclei, in a neutral periodic cell of 48 formula units, Ga32Ca8Zr8N48. Structures were searched with the learned potential PET-MAD, which also proposed the steps, and relaxed on r²SCAN+rVV10's forces at the k-point (¼, ¼, ¼). Values in r²SCAN, PBEsol and LDA are each relaxed again in that functional, on its own lattice, and HSE06's are single points on the r²SCAN+rVV10 structures. Energies, gaps and charges are taken on four k-points that include Γ, after a search for lower electronic states, which also tries spin in the main method, and in the others if the gap is narrow. A gap is between the last filled and the first empty level there, a defect's included. The smooth cutoff is centred at 570 eV, or 510 eV in HSE06. The film is a bulk cell with no surfaces, whose plane is held at this strain from the same composition's stress-free wurtzite phase (positive is tensile). Its height is free. The cations are in one fixed quasi-random arrangement. Coordinations are Hoppe's effective ones, with their weighted bond lengths. The layered structure is the wurtzite's own cell, relaxed with each column's mean buckling held at zero, so it needn't be a minimum. Two cells' levels are lined up by the mean electrostatic potential at their N atoms. There is no vibrational, surface or interface energy.", "known_errors": ["The checks against measurements give mean differences, for r²SCAN+rVV10 unless another method is named. Our marks were set beforehand. A value's is in brackets, and changes between compositions or stresses have to be within 50% of their size, with 80% going the right way.", "The lattice constant a, against AlScN and GaScN films: 0.8% off on 13 values (mark 1%); the changes are 31% off; 9 of 9 go the right way. This met our marks.", "The ratio c/a, against AlScN, AlBN, GaScN and ZnMgO films: 0.9% off on 20 values (mark 1.5%); the changes are 33% off; 12 of 12 go the right way. This met our marks.", "The HSE06 gap, against AlScN, AlBN, AlYN and ZnMgO films: 12% off on 13 values (mark 10%); the changes are 39% off; 7 of 8 go the right way. This missed our marks.", "The dopant's share past which rock salt is lower than wurtzite, against where it first appears in films: 33% off on 4 values (mark 25%). This missed our marks. It's 49% against 35 to 40% in AlScN, 37% against 58% in ZnMgO, and 19% against 30% in AlCrN.", "Other dopants weren't checked, nor the effects of vacancies or strain.", "VASP's r²SCAN+rVV10 differs by 1% on 7 energies (of 339 meV per formula unit on average).", "In undoped crystals, on 33 energies (of 350 meV per formula unit on average), the differences from the RPA are 3% for r²SCAN+rVV10, 5% for r²SCAN, 9% for PBEsol, 6% for LDA and 4% for HSE06.", "A doped cell's stress-free phases are searched twice, the second time harder. So a lower form may remain.", "Another quasi-random arrangement of the dopants changed 36 energies between phases by 5% on average, and 27 meV per formula unit at most."], "energy_over_the_wurtzite_phase_meV_per_formula_unit": {"layered hexagonal (held flat)": {"r²SCAN+rVV10": 323.0, "r²SCAN": 324.9, "PBEsol": 302.4, "LDA": 309.4, "HSE06": 331.8, "methods_agree_on_the_sign": "yes"}}, "lowest_of_these": {"r²SCAN+rVV10": "wurtzite", "r²SCAN": "wurtzite", "PBEsol": "wurtzite", "LDA": "wurtzite", "HSE06": "wurtzite"}, "changes": {"from": "GaN with Ca on 16.7% of the cation sites and Zr on 16.7% of the cation sites, stress-free", "the layered hexagonal (held flat) phase's energy over the wurtzite phase's, in meV per formula unit": {"r²SCAN+rVV10": 87.5, "r²SCAN": 78.9, "PBEsol": 89.4, "LDA": 95.8, "HSE06": 87.3, "methods_agree_on_the_sign": "yes"}, "the wurtzite phase's gap, in eV": {"r²SCAN+rVV10": 0.0, "r²SCAN": 0.0, "PBEsol": 0.0, "LDA": 0.0, "HSE06": 0.0, "methods_agree_on_the_sign": "too close to tell"}, "the wurtzite phase's last filled and first empty levels, in eV": {"HSE06": [0.0, 0.0]}}, "phases": {"wurtzite": {"search": "PET-MAD relaxed 17 starts, of which 17 kept this phase, and r²SCAN+rVV10 refined 1.", "r²SCAN+rVV10": {"a_A": 3.356, "c_A": 5.291, "c_over_a": 1.577, "mean_u": 0.3861, "least_and_most_buckling_of_a_column_A": [0.31, 0.75], "volume_per_cation_site_A3": 25.8, "by_element": {"Ga": {"coordination": 3.9, "bond_A": 1.963, "bader_charge_e": 1.63}, "Ca": {"coordination": 4.0, "bond_A": 2.289, "bader_charge_e": 1.45}, "Zr": {"coordination": 4.0, "bond_A": 2.069, "bader_charge_e": 2.27}, "N": {"coordination": 3.6, "bond_A": 1.998, "bader_charge_e": -1.71}}, "mean_stress_in_the_plane_GPa": 0.0}, "r²SCAN": {"a_A": 3.363, "c_A": 5.307}, "PBEsol": {"a_A": 3.356, "c_A": 5.292}, "LDA": {"a_A": 3.325, "c_A": 5.239}, "gap_eV": {"r²SCAN+rVV10": 1.7, "r²SCAN": 1.71, "PBEsol": 1.32, "LDA": 1.46, "HSE06": 2.49}}, "layered hexagonal (held flat)": {"r²SCAN+rVV10": {"a_A": 3.356, "c_A": 5.027, "c_over_a": 1.498, "mean_u": 0.5, "least_and_most_buckling_of_a_column_A": [0.0, 0.0], "volume_per_cation_site_A3": 24.51, "by_element": {"Ga": {"coordination": 3.2, "bond_A": 1.892, "bader_charge_e": 1.64}, "Ca": {"coordination": 4.2, "bond_A": 2.252, "bader_charge_e": 1.42}, "Zr": {"coordination": 4.2, "bond_A": 2.081, "bader_charge_e": 2.31}, "N": {"coordination": 3.1, "bond_A": 1.94, "bader_charge_e": -1.72}}, "mean_stress_in_the_plane_GPa": -13.3}, "r²SCAN": {"a_A": 3.363, "c_A": 5.09}, "PBEsol": {"a_A": 3.356, "c_A": 5.009}, "LDA": {"a_A": 3.325, "c_A": 4.941}, "gap_eV": {"r²SCAN+rVV10": 2.01, "r²SCAN": 1.99, "PBEsol": 1.6, "LDA": 1.76, "HSE06": 2.75}, "last_filled_and_first_empty_levels'_shifts_from_the_wurtzite_phase_eV": {"HSE06": [0.01, 0.26]}}}, "r²SCAN+rVV10_structure_of_the_wurtzite_phase": {"cell_A": [[10.067, 0.0, 0.0], [0.0, 11.624, 0.0], [0.0, 0.0, 10.582]], "fractional_positions": {"Ga": "0.9980 0.0102 0.9963; 0.1686 0.2417 0.0010; 0.0022 0.1567 0.2491; 0.9941 0.0075 0.5039; 0.1552 0.2579 0.5031; 0.9968 0.1715 0.7488; 0.1619 0.4152 0.7456; 0.9865 0.6710 0.2623; 0.1588 0.9286 0.2577; 0.9923 0.4969 0.5145; 0.9898 0.6689 0.7418; 0.1606 0.9194 0.7485; 0.3300 0.1658 0.2617; 0.5082 0.4062 0.2617; 0.5108 0.2489 0.5016; 0.3344 0.4973 0.0161; 0.5034 0.7410 0.9966; 0.5135 0.9234 0.2616; 0.5185 0.7530 0.5042; 0.5067 0.9039 0.7459; 0.8350 0.2445 0.9926; 0.6714 0.1574 0.2590; 0.6749 0.9973 0.5060; 0.8346 0.2443 0.5043; 0.6722 0.1656 0.7411; 0.8312 0.4115 0.7454; 0.6581 0.4948 0.9970; 0.8351 0.9228 0.2599; 0.6790 0.4997 0.5066; 0.8299 0.7563 0.5103; 0.6730 0.6646 0.7461; 0.8420 0.9269 0.7479", "Ca": "0.1633 0.4049 0.2383; 0.3383 0.9951 0.0024; 0.3411 0.0023 0.4842; 0.3288 0.1588 0.7328; 0.5065 0.4182 0.7459; 0.3354 0.6810 0.7630; 0.6671 0.0039 0.9883; 0.8170 0.7602 0.9823", "Zr": "0.9942 0.4969 0.9832; 0.1471 0.7578 0.0101; 0.1567 0.7538 0.4962; 0.5020 0.2541 0.0068; 0.3393 0.6732 0.2350; 0.3307 0.4947 0.4925; 0.8322 0.4077 0.2496; 0.6731 0.6670 0.2513", "N": "0.9964 0.9982 0.1880; 0.1653 0.2186 0.1827; 0.9969 0.1683 0.4363; 0.1480 0.4225 0.4510; 0.0039 0.0104 0.6866; 0.1398 0.2626 0.6848; 0.0023 0.1744 0.9370; 0.1746 0.4134 0.9540; 0.9778 0.5170 0.1799; 0.1505 0.7552 0.2120; 0.9832 0.6585 0.4476; 0.1375 0.9170 0.4368; 0.9953 0.5008 0.7041; 0.1386 0.7585 0.6860; 0.0043 0.6611 0.9261; 0.1469 0.9156 0.9359; 0.3379 0.9963 0.2309; 0.5056 0.2439 0.2085; 0.3293 0.2036 0.4421; 0.5207 0.4165 0.4465; 0.3340 0.9633 0.6980; 0.5216 0.2385 0.6769; 0.3346 0.1835 0.9475; 0.4912 0.4238 0.9644; 0.3575 0.4997 0.2098; 0.5121 0.7614 0.1889; 0.3427 0.6746 0.4381; 0.5332 0.9036 0.4391; 0.3100 0.4980 0.6789; 0.5272 0.7473 0.6795; 0.3235 0.6649 0.9972; 0.5058 0.8845 0.9257; 0.6728 0.0006 0.2063; 0.8363 0.2383 0.1840; 0.6743 0.1636 0.4420; 0.8369 0.4117 0.4457; 0.6729 0.9994 0.6922; 0.8355 0.2501 0.6882; 0.6718 0.1903 0.9249; 0.8195 0.4106 0.9388; 0.6635 0.4916 0.1895; 0.8366 0.7594 0.2061; 0.6771 0.6623 0.4446; 0.8382 0.9180 0.4479; 0.6960 0.5104 0.6833; 0.8331 0.7564 0.6967; 0.6423 0.6447 0.9317; 0.8557 0.9359 0.9238"}}, "run_times": ["one phase's search with PET-MAD, and its r²SCAN+rVV10 relaxations in our DFT code, 2 runs (96 atoms): 200 to 273 s each on 8 vCPUs (AMD EPYC).", "one phase's r²SCAN+rVV10 relaxations in our DFT code as a clamped film, with starts and steps from PET-MAD (96 atoms): 252 s on 8 vCPUs (Intel Xeon).", "one route's r²SCAN+rVV10 relaxations and elastic bands in our DFT code, with starts and steps from PET-MAD (96 atoms): 1,123 s on 8 vCPUs (AMD EPYC 9755).", "r²SCAN+rVV10 single points in our DFT code, with a search for lower electronic states and Bader charges (96 atoms): 924 s on 8 vCPUs (AMD EPYC 9755).", "the phases, bands and saddle relaxed again in r²SCAN, in our DFT code, with steps from PET-MAD (96 atoms): 614 s on 8 vCPUs (AMD EPYC 9755).", "r²SCAN single points in our DFT code, with a search for lower electronic states (96 atoms): 368 s on 8 vCPUs (AMD EPYC 9755).", "the phases, bands and saddle relaxed again in PBEsol, in our DFT code, with steps from PET-MAD (96 atoms): 1,361 s on 8 vCPUs (AMD EPYC 9755).", "PBEsol single points in our DFT code, with a search for lower electronic states (96 atoms): 97 s on 8 vCPUs (AMD EPYC 9755).", "the phases, bands and saddle relaxed again in LDA, in our DFT code, with steps from PET-MAD (96 atoms): 1,127 s on 8 vCPUs (AMD EPYC 9755).", "LDA single points in our DFT code, with a search for lower electronic states (96 atoms): 108 s on 8 vCPUs (AMD EPYC 9755).", "HSE06 single points in our DFT code, with a search for lower electronic states (96 atoms): 34 s on one H100."]}